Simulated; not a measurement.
{"formula": "MgSe", "space_group": "P6_3mc", "property": "self-trapping of a carrier as a small polaron", "of": {"carrier": "electron"}, "method": {"name": "r²SCAN+rVV10 supercell at one k-point, searched from several distortions in PBEsol, with the carrier's self-interaction avoided by taking its energy from an orbital of the distorted, neutral cell and its forces from a run with a twentieth of it", "program": "VASP 6.6.1, with our DFT code for the permittivities", "known_error": "In 34 cases in oxides and halides, of which only three were free holes, it agreed with measurement on whether a carrier traps itself."}, "notes": ["A starting distortion around a single atom was calculated for Mg, and for no other element.", "The remaining notes are on the crystal's structure and ground state.", "A real form can lie above another if it is made at high pressure or temperature. DFT can also misrank two forms, as r²SCAN puts rutile above anatase, and hcp Co above bcc.", "The gap in r²SCAN+rVV10 is typically 20 to 30% too narrow, by our tests."], "values": {"trapping_energy_eV": 0.0}, "structure": {"cell": {"a": 4.208, "c": 6.791}, "sites": [["Mg", "2b", "1/3", "2/3", 0], ["Se", "2b", "1/3", "2/3", 0.3787]], "relaxed_in": "r²SCAN+rVV10", "starting_structure": "a calculated one from the Materials Project"}, "ground_state": {"method": "r²SCAN+rVV10", "program": "our DFT code", "energy_above_hull_meV_per_atom": 19, "magnetic_order": "none"}, "notes_on_the_results": {"notes": ["The supercell has 48 atoms, and its images lie 10.8 Å apart. In that cell, at one mean-value k-point, away from Γ, VASP relaxed two starting distortions with PBEsol, in which none bound the electron, and then the likeliest of them with r²SCAN+rVV10. In r²SCAN+rVV10, at that k-point, the undistorted cell's lowest empty orbital is 74% on Se and 26% on Mg, counting only what lies within spheres about the atoms, which would miss much of it if it is s-like.", "No self-trapped electron was found. From the likeliest starting structure it spread too far to count as localised in both functionals, even when the forces that it exerts on the atoms were artificially increased. So the trapping energy is given as 0. A large polaron, wider than the cell, isn't ruled out.", "The remaining notes are on the crystal's structure and ground state.", "The crystal lies 19 meV per atom above another structure of this formula, a measured one (COD 9008673) in space group Fm-3m."]}, "run_times": {"this_property": ["Our DFT code, r²SCAN single point, 2 runs (4 atoms): 3 s (144 k-points) and 4 s (486 k-points) on 4 vCPUs (AMD EPYC).", "Our DFT code, r²SCAN single point with band energies, 2 runs (4 atoms, 144 k-points): 2 s (bands at 3 k-points) and 5 s (bands at 64 k-points) on 4 vCPUs (AMD EPYC).", "Our DFT code, r²SCAN DFPT Γ-point phonons, permittivity and Born charges with their ground state (4 atoms, 144 k-points, 144-point k-mesh for the field's response in a reduced basis): 48 s on 4 vCPUs (AMD EPYC)."]}}